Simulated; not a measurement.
{"formula": "C6H6LaNO8S", "space_group": "P-1", "property": "orbital make-up of the electronic states", "method": {"name": "r²SCAN+rVV10, with Löwdin's projections of the states", "program": "our DFT code", "known_error": "In our tests on 61 crystals, our DFT code and VASP agreed within 0.05 eV on a centre and 1 point on a share nine times in ten, but another choice of orbitals often changes a share by 10 to 60% of itself, and typically moves a centre by 0.1 eV, or by 0.3 for an early metal's d and 0.7 for a metal's p."}, "notes": ["Our DFT code projects the states on free atoms' orbitals, made orthogonal by Löwdin's method, and our own script averages over energy, so counts and shares are approximate.", "A shell's centre is the mean energy of the middle 80% of its filled states, over all its element's atoms, and its marks are the means around their 10% and 90% points. Its count includes its share of the bonds, so a formally empty shell has one too.", "Energies are from the valence-band top, and states are counted down to −12 eV. A shell may have gaps between its marks, so its centre is a mean and needn't be a level. Weight in a distant band can pull a mark far out, and the centre too.", "The shares of the highest filled and the lowest empty state are means over any states that are degenerate with them. Those within 0.3 eV can differ, since a flatter band nearby can outweigh that state.", "The rest of the states lies in shells that aren't named, such as most elements' outer s, or in no orbital, as between the atoms. Most metals' empty p shells aren't projected on, so their neighbours' counts and shares take in part of that weight.", "The d shell of La is wide enough to take in part of the neighbours' states, so its weight in the filled states can be too high.", "The f shell of La is empty in the free atom, so its count is mixed in from other states, and its weight in the filled states depends much on the projection.", "The remaining notes are on the crystal's structure and ground state.", "The gap in r²SCAN+rVV10 is typically 20 to 30% too narrow, by our tests."], "caution": "Some of these results are doubtful; see the notes after them.", "values": {"filled_shells": {"N 2p": {"electrons_per_atom": 2.6, "centre_eV": -6.91, "lower_mark_eV": -11.5, "upper_mark_eV": -2.8}, "H 1s": {"electrons_per_atom": 0.6, "centre_eV": -6.2, "lower_mark_eV": -9.7, "upper_mark_eV": -3.6}, "La 5d": {"electrons_per_atom": 1.1, "centre_eV": -4.18, "lower_mark_eV": -7.9, "upper_mark_eV": -1.0}, "La 4f": {"electrons_per_atom": 0.2, "centre_eV": -2.6, "lower_mark_eV": -6.9, "upper_mark_eV": -0.6}, "C 2p": {"electrons_per_atom": 2.7, "centre_eV": -5.09, "lower_mark_eV": -10.0, "upper_mark_eV": -1.1}, "O 2p": {"electrons_per_atom": 4.8, "centre_eV": -3.07, "lower_mark_eV": -7.1, "upper_mark_eV": -0.7}, "S 3p": {"electrons_per_atom": 1.2, "centre_eV": -6.48, "lower_mark_eV": -7.0, "upper_mark_eV": -4.5}}, "shares_within_0.3_eV_of_the_valence_band_top_percent": {"O 2p": 59, "C 2p": 30, "N 2p": 7, "La 5d": 1, "La 4f": 1, "the rest": 2}, "shares_within_0.3_eV_of_the_conduction_band_bottom_percent": {"C 2p": 57, "N 2p": 19, "O 2p": 17, "La 5d": 2, "La 4f": 1, "the rest": 4}, "shares_of_the_highest_filled_state_percent": {"O 2p": 62, "C 2p": 26, "N 2p": 8, "La 5d": 1, "the rest": 2}, "shares_of_the_lowest_empty_state_percent": {"C 2p": 51, "N 2p": 23, "O 2p": 19, "La 5d": 2, "La 4f": 1, "H 1s": 1, "the rest": 4}}, "structure": {"cell": {"a": 6.614, "b": 7.316, "c": 10.339, "alpha": 77.37, "beta": 86.44, "gamma": 92}, "sites": [["N", "2i", 0.1981, 0.1272, 0.3551], ["H", "2i", 0.1404, 0.4641, 0.7765], ["H", "2i", 0.1849, 0.8475, 0.3489], ["H", "2i", 0.219, 0.4043, 0.3655], ["H", "2i", 0.3079, 0.611, 0.8008], ["H", "2i", 0.2909, 0.3229, 0.6104], ["H", "2i", 0.2717, 0.7444, 0.5875], ["La", "2i", 0.3281, 0.2336, 0.0147], ["C", "2i", 0.2141, 0.9438, 0.4125], ["C", "2i", 0.2326, 0.2631, 0.4229], ["C", "2i", 0.2707, 0.2148, 0.5549], ["C", "2i", 0.2595, 0.8919, 0.5435], ["C", "2i", 0.2834, 0.0269, 0.6181], ["C", "2i", 0.323, 0.9795, 0.7623], ["O", "2i", 0.0422, 0.7364, 0.0074], ["O", "2i", 0.1083, 0.6357, 0.2393], ["O", "2i", 0.1408, 0.174, 0.2343], ["O", "2i", 0.2818, 0.4802, 0.7963], ["O", "2i", 0.2622, 0.0923, 0.8289], ["O", "2i", 0.3331, 0.8731, 0.0931], ["O", "2i", 0.3384, 0.5601, 0.0672], ["O", "2i", 0.4189, 0.8339, 0.805], ["S", "2i", 0.1981, 0.701, 0.1037]], "relaxed_in": "r²SCAN+rVV10", "starting_structure": "a measured one from the Crystallography Open Database"}, "ground_state": {"method": "r²SCAN+rVV10", "program": "our DFT code", "energy_above_hull_meV_per_atom": 206, "magnetic_order": "none"}, "notes_on_the_results": {"notes": ["What a shell has below the lowest energy that is counted, as in the 2s bands of N, O and F, is left out, so its count can be short. That limit may run through a band here, so the marks and centres of N 2p and C 2p may depend on it."]}, "run_times": {"this_property": ["Our DFT code, r²SCAN+rVV10 single point with density of states (46 atoms, 48 k-points, 432-point k-mesh for the density of states): 2.4 min on 16 vCPUs (AMD EPYC)."]}}